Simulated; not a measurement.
{"formula": "Sc2TeSe", "space_group": "P-6m2", "property": "Bader charges", "method": {"name": "r²SCAN, with Bader's analysis of the density", "program": "our DFT code", "known_error": "In our tests on over 100 crystals, our DFT code's and VASP's mean charges of an element differed by 0.01 e in the median, and by about 0.3 e at most, in perchlorates, where our DFT code's match a calculation with all the electrons."}, "notes": ["A Bader charge is not an oxidation state: in a salt it's usually smaller, and in an alloy it also counts how the atoms share the space.", "Our own script averages the atoms' charges, and gives any maximum of the density on a bond between two like atoms of a non-metal or metalloid to those atoms.", "Electrons between the atoms, as in an electride, count as an atom's unless the density has a maximum there.", "The values leave out spin–orbit coupling."], "caution": "The crystal's structure or ground state is in some doubt; see the notes after the results.", "structure": {"cell": {"a": 3.957, "c": 6.813}, "sites": [["Sc", "2g", 0, 0, 0.2673], ["Te", "1c", "1/3", "2/3", 0], ["Se", "1f", "2/3", "1/3", 0.5]], "relaxed_in": "r²SCAN", "starting_structure": "a calculated one from the Open Quantum Materials Database"}, "values": {"mean_charges_e": {"Sc": 1.5, "Te": -1.46, "Se": -1.54}, "mean_basin_volumes_Å3": {"Sc": 12.2, "Te": 36.8, "Se": 31.2}}, "ground_state": {"method": "r²SCAN", "program": "our DFT code", "energy_above_hull_meV_per_atom": 66, "magnetic_order": "none"}, "notes_on_the_results": {"notes": ["The remaining notes are on the crystal's structure and ground state.", "The crystal lies 66 meV per atom above another structure of this formula, one built by analogy with a form of Sc₂CTe, in space group P6_3/mmc."]}, "run_times": {"this_property": ["Our DFT code, r²SCAN single point with Bader charges (4 atoms, 2,890 k-points): 28 s on 4 vCPUs (AMD EPYC)."]}}